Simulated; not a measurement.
{"formula": "LaZnGa", "space_group": "P6_3/mmc", "property": "optical response and colour of a metal", "method": {"name": "r²SCAN", "program": "dft", "known_error": "In our tests on 21 metals, its reflectance near 633 nm missed the measured one by 4 percentage points in the median, but by 19 to 28 in copper, TiN and AuAl₂, and in an earlier test by 38 in VN."}, "notes": ["The spectrum is that of independent particles, without local fields or spin–orbit coupling. The free electrons' damping isn't calculated, but taken as 0.1 eV. The transitions between bands are smeared by 0.1 eV, and their lifetimes, which would smooth peaks and dips, are left out.", "A reflectance is a flat surface's at normal incidence, and the colour is that of its mirror reflection in daylight. They and ε are means over polarisations. The film is free-standing and has that mean ε, and the sunlight is AM1.5G. The sphere is far smaller than the wavelength, and a value for a range is a mean over photon energy. The dip is the lowest clear local minimum from 390 to 750 nm, and its place is only rough.", "r²SCAN misplaces the f levels of La, so the transitions from or to them are unreliable.", "The lowest plasmon is taken as the first energy at which ε₁ rises through zero with an ε₂ under 2, or under 5 if that zero is sharp. The strongest peak of energy loss can lie far higher. Over 8 eV ε₁ often grazes zero, so the plasmon can be many eV wide, and another zero could have counted. Its energy hasn't been tested against measurement.", "The remaining notes are on the crystal's structure and ground state.", "A real form can lie above another if it is made at high pressure or temperature. DFT can also misrank two forms, as r²SCAN puts rutile above anatase, and hcp Co above bcc."], "caution": "The crystal's structure or ground state is in some doubt; see the notes after the results.", "values": {"unscreened_plasma_energy_of_free_electrons_eV": 2.83, "least_unscreened_plasma_energy_over_polarisations_eV": 2.01, "polarisation_of_plasmon_and_onset": "across c", "lowest_plasmon_eV": 12.56, "interband_onset_eV": null, "reflectance_percent": {"450 nm": 50, "550 nm": 48, "633 nm": 50, "650 nm": 51}, "permittivity_at_633_nm": {"ε1": 0.31, "ε2": 16}, "dip_in_reflectance": {"wavelength_nm": 510, "reflectance_percent": 46}, "interband_ε2": {"0.5 eV": 91, "0.75 eV": 31, "1 eV": 25, "1.25 eV": 24, "1.5 eV": 22, "2 eV": 16, "3 eV": 9.2, "5 eV": 11}, "colour_CIELAB": {"L*": 75, "a*": 3, "b*": -1, "C*": 3}, "sunlight_absorbed_by_an_opaque_piece_percent": 47, "daylight_through_a_10_nm_film_percent": 31, "width_of_hyperbolic_range_eV": 0.0, "absorption_of_a_small_sphere_in_water_um2_per_um3": {"400 to 700 nm": 19, "700 to 1350 nm": 6.4}, "mean_interband_ε2_from_800_to_2500_nm": 32}, "structure": {"cell": {"a": 4.492, "c": 8.051}, "sites": [["La", "2a", 0, 0, 0], ["Zn", "2c", "1/3", "2/3", 0.25], ["Ga", "2d", "1/3", "2/3", 0.75]], "relaxed_in": "r²SCAN", "starting_structure": "a calculated one from the Materials Project"}, "ground_state": {"method": "r²SCAN", "program": "dft", "energy_above_hull_meV_per_atom": 24, "magnetic_order": "none"}, "notes_on_the_results": {"notes": ["The free electrons' plasma energy is 2.83 eV (3.2 across c and 2.0 along c). The plasmon is given for light polarised across c, where the crystal conducts best. That polarisation's ε₁ first rises through zero at 0.81 eV, but with an ε₂ of 24 that is too damped to count as a plasmon. The lowest zero that is sharp, or has little loss, is the plasmon at 12.56 eV.", "Up to 8 eV, the mean ε₂ of the transitions between bands has local peaks of 95 at 0.5 eV and 12 at 4.3 eV. For light polarised across c, the ε₂ of the transitions between bands is already over 1 at 0.3 eV, the lowest energy that is looked at, so no onset is given. A clear window, in which it stays under 1 just above the plasmon, is looked for only where the plasmon lies under 5 eV.", "At 633 nm, by axis, ε is −0.46 + 14i across c and 1.8 + 19i along c. Depending on the polarisation, it reflects 49% across c and 52% along c, a contrast of 3 points.", "The absorption of a small sphere of it in water has no strong, clear peak between 0.5 and 5 eV, but rises to 54 μm² per μm³ by 5 eV. The sphere's plasmon needs ε₁ near −3.5 and a small ε₂.", "From 2.04 eV to 2.71 eV, ε₁ is negative for one polarisation and positive for another, and that is the widest of several such stretches. But to count as hyperbolic it has to be larger in size than ε₂ in both, and no such range is 0.05 eV wide. Within that stretch it comes nearest at 2.48 eV, where ε is 4.3 + 14i across c and −3.5 + 11i along c.", "The remaining notes are on the crystal's structure and ground state.", "The crystal lies 24 meV per atom above another structure of this formula, one built by analogy with a form of ErZnGa, in space group P6_3mc."]}, "run_times": {"this_property": ["r²SCAN single point with independent-particle optics (6 atoms, 600 k-points, 64 empty bands): 15 min on 4 vCPUs (AMD EPYC)."]}}